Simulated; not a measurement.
{"formula": "NbMoSi", "space_group": "Pnma", "property": "electric field gradients and quadrupole couplings", "method": {"name": "r²SCAN", "program": "dft", "known_error": "In our tests on 74 crystals, 83 quadrupole couplings of various elements lay typically 10% from the measured ones, and within 25% four times in five, though small ones can be far off."}, "notes": ["The gradients are for atoms at rest. Vzz is the tensor's principal value of largest size. A coupling is the size of eQVzz/h, for the isotope's tabulated quadrupole moment Q (Stone, IAEA, INDC(NDS)-0833, 2021)."], "caution": "Some of these results are doubtful; see the notes after them.", "values": {"sites": {"Nb": {"Vzz_1e21_V_per_m2": 2.53, "asymmetry": 0.7, "Vzz_axis": "at 51° to its shortest bond (to Si)", "isotope": "93Nb", "quadrupole_coupling_size_MHz": 19.6, "highest_NQR_line_MHz": 3.13}, "Mo": {"Vzz_1e21_V_per_m2": -4.8, "asymmetry": 0.63, "isotope": "95Mo", "quadrupole_coupling_size_MHz": 2.56, "highest_NQR_line_MHz": 0.718}, "Si": {"Vzz_1e21_V_per_m2": -1.87, "asymmetry": 0.33}}}, "structure": {"cell": {"a": 6.788, "b": 3.393, "c": 8.066}, "sites": [["Nb", "4c", 0.0389, 0.25, 0.1635], ["Mo", "4c", 0.137, 0.25, 0.5627], ["Si", "4c", 0.2555, 0.25, 0.8593]], "relaxed_in": "r²SCAN", "starting_structure": "a calculated one from the Open Quantum Materials Database"}, "ground_state": {"method": "r²SCAN", "program": "dft", "energy_above_hull_meV_per_atom": 56, "magnetic_order": "none"}, "notes_on_the_results": {"notes": ["By Löwdin's projections, Nb's d orbitals hold 4.34 electrons, and dxy + dx²−y² − (dxz + dyz)/2 − dz² is +0.01, with z along the axis of Vzz. These counts move charge from anions to cations, so they compare only between sites with like neighbours, and to about 0.03 electron. A positive imbalance makes Vzz more positive, but uneven p orbitals, which aren't counted, often outweigh it.", "At Mo and Si, a coarser mesh of k-points may change the gradient by up to a quarter, or by 0.04 × 10²¹ V/m² where it is small.", "The remaining notes are on the crystal's structure and ground state.", "The crystal lies 56 meV per atom above another structure of this formula, one from OQMD in space group P-62m."]}, "run_times": {"this_property": ["r²SCAN single point with electric field gradients (12 atoms, 980 k-points): 12 s on 16 vCPUs (Intel Xeon).", "r²SCAN single point with electric field gradients (12 atoms, 480 k-points): 43 s on 4 vCPUs (Intel Xeon).", "r²SCAN single point (12 atoms, 480 k-points): 48 s on 4 vCPUs (Intel Xeon).", "Together these used 9.3 vCPU-minutes."]}}